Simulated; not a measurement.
{"formula": "Sr2NiFeO6", "space_group": "Fm-3m", "property": "plasma frequency and Fermi velocity", "method": {"name": "r²SCAN+U (U = 2.4 eV on Ni and 2.5 eV on Fe)", "program": "The DFT code and BoltzTraP2 26.3.1", "known_error": "In our tests on 28 metals, its plasma frequencies missed the measured ones by 13% in the median and were mostly too high, most of all in the magnets Fe and FeSn, at 1.7 and 2.6 times the measured."}, "notes": ["BoltzTraP2 interpolated the bands from 165 irreducible k-points. The sums over the Fermi surface are at 300 K, without spin–orbit coupling. The plasma frequency is Drude's, unscreened. All electrons are taken to have one mean free path λ, which isn't calculated. Correlations that make electrons heavier are left out.", "These figures depend on the U, and this method can leave a real Mott insulator metallic.", "These are the figures of the magnetic order that is given, and can change much with that order.", "The remaining notes are on the crystal's structure and ground state.", "r²SCAN+U can choose the wrong magnetic order, or give one to a crystal that really has none."], "caution": "The crystal's structure or ground state is in some doubt; see the notes after the results.", "values": {"plasma_frequency_eV": 3.55, "rms_fermi_velocity_1e5_m_per_s": 4.0, "resistivity_times_mean_free_path_1e-16_ohm_m2": 19.2, "spin_polarisation_of_current_percent": 69}, "structure": {"cell": {"a": 7.653}, "sites": [["Sr", "8c", 0.25, 0.25, 0.25], ["Ni", "4a", 0, 0, 0], ["Fe", "4b", 0.5, 0.5, 0.5], ["O", "24e", 0.2528, 0, 0]], "relaxed_in": "r²SCAN+U (U = 2.4 eV on Ni and 2.5 eV on Fe)", "starting_structure": "a calculated one from the Alexandria database"}, "ground_state": {"method": "r²SCAN+U", "program": "dft", "energy_above_hull_meV_per_atom": 61, "magnetic_order": "ferromagnetic"}, "notes_on_the_results": {"notes": ["The mean plasma frequency is 3.26 eV for the majority spin and 1.39 eV for the minority spin, which add in squares. In these sums the two spins have 0.12 and 0.21 states per eV and atom, with root-mean-square velocities of 6.09 and 1.97 × 10⁵ m/s. With one relaxation time, the current's spin polarisation is 69%, in favour of the majority spin.", "The remaining notes are on the crystal's structure and ground state.", "The crystal comes out as a metal with its U, which suits insulators: a U favours moments, and an order of charges or orbitals that would open a gap can be missed."]}, "run_times": {"this_property": ["r²SCAN+U single point with band energies (10 atoms, 9×9×9 k-mesh, bands at 35 k-points, spin-polarised): 20 s on 4 vCPUs (AMD EPYC).", "r²SCAN+U single point with band energies, 4 runs (10 atoms, 9×9×9 k-mesh, spin-polarised): from 10 s (bands at 72 k-points) to 29 s (bands at 320 k-points) on 16 vCPUs, summing to 73 s.", "BoltzTraP2, band interpolation and Boltzmann transport, 3 runs (10 atoms, 13 bands): from 9 s (35 irreducible k-points) to 11 s (165 irreducible k-points) on 4 vCPUs (AMD EPYC), summing to 31 s.", "Together these used 23 vCPU-minutes."]}}